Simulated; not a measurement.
{"material": "amorphous SiO₂/largely crystalline HfO₂ with an oxide layer of 50% In and 50% Sr", "family": "dipole layers between amorphous silica and largely crystalline hafnia", "design": {"dopant": "Sr", "codopant": "In", "share": 50}, "added_cations_1e14_per_cm2": {"In": 3.63, "Sr": 3.63}, "method": "Learned potentials made this structure. NEP89 quenched the two films, and PET-MAD relaxed them, and then, with every mass set to 25 u, melted the middle of the stack at 5000 K, held it at 3200 K for 4.5 ps, cooled it to 1400 K in 9 ps and then to 100 K, and relaxed it. r²SCAN at 500 eV (PAW, Γ point, dipole correction) then relaxed it for up to 12 steps, towards 0.12 eV/Å. Atoms tagged 0 stayed where the potentials put them, and those tagged 2 moved as one body. The undoped stacks' and crystalline oxides' values were calculated beforehand in the DFT code, with the same PAW files. A threshold shift is the vacuum step of a blank, which is the same stack with a layer of HfO₂, less this stack's.", "check_against_measurements": "This method missed its check: for six elements, differences between mean shifts were 0.32 V off, where 0.25 was allowed and predicting no change gives 0.44. That supports a large change's direction, and not its size. The other quantities are unchecked. No measured shift was compared for In. Measured with Sr alone, in other stacks: the most negative of five caps of unknown dose (Kirsch et al., Applied Physics Letters, 2008), whose shifts were 0.25 to 0.6 V in size (Sivasubramani et al., VLSI Symposium 2007).", "limits": "There is no silicon channel, gate metal or fixed charge, and the layer was put at the interface by hand. The potentials have no explicit long-range electrostatics. PET-MAD's energies favour large dipoles more than r²SCAN's do, so it probably exaggerates differences between layers. The slab's free faces can set its gap. The melt's height is fixed by an assumed volume for each oxide, which the added thickness mostly repeats.", "note": "This is one small glass. Its step scatters from glass to glass by 0.6 to 1.2 V, depending on the layer, so only the mean of many is a prediction. A state's shares are as the DFT code divides it among the atoms, and another division would give other shares.", "zero_of_the_shifts": "The blank only adds HfO₂ to HfO₂, which should shift nothing, yet its vacuum step lies 0.26 ± 0.05 V from that of the stack with no layer, for an unknown cause. So the zero of these shifts is unsure by about that much, and those from the blank were mostly more negative than the measured ones.", "threshold_shift_of_all_cells_V": {"mean": -0.814, "standard_error": 0.07, "cells": 127, "mean_from_the_stack_with_no_layer": -0.549}, "r2SCAN": {"vacuum_step_hafnia_less_silica_eV": -0.705, "slab_gap_eV": 3.358, "highest_filled_state_shares": {"O": 0.94, "Si": 0.0, "Hf": 0.03, "Sr": 0.01, "In": 0.02}, "lowest_empty_state_shares": {"O": 0.54, "Si": 0.01, "Hf": 0.12, "Sr": 0.04, "In": 0.29}, "threshold_shift_V": -1.086, "largest_force_left_eV_per_angstrom": 0.107, "dopants": {"In": {"effective_coordination_number": 5.38, "oxygen_bond_angstrom": 2.17, "share_of_its_oxygens_on_Si": 0.18, "share_of_its_oxygens_on_Hf": 0.76}, "Sr": {"effective_coordination_number": 5.52, "oxygen_bond_angstrom": 2.558, "share_of_its_oxygens_on_Si": 0.4, "share_of_its_oxygens_on_Hf": 0.65}}, "Si_O_Si_bridges": 45, "oxygens_on_one_Si": 6, "O_O_bonds": 0}, "structure_from_the_learned_potentials": {"cell_angstrom": [10.5, 10.5, 29.0], "elements": "O O Si O Si O Si O O O O Si O Si O O Si O O O O O O Si O O O O Si O O O Si Si Si O O Si O O Si O Si O O Si Si O O Si O Si Si O Si Si O O O O O O O O O O O Si O O Si Si Hf O O Hf O Hf Hf O O O O O O Hf O Hf O O O O O Hf Hf O Hf Hf O O Hf Hf O O Hf Hf Hf O O Hf O Hf O O O O O O Hf Hf O O O Hf O Hf O O O O O O O O O O O O Hf O O O Hf Hf Sr Sr Sr O O O O In O In O O O Sr O O In In", "tags": "111000110001001010101111110011110111101001001100010100001011100110110101222222112212222211212222122111211211212111222212121211211121111121121121111111111111111111", "positions_angstrom": [[7.386, 3.147, 10.636], [3.336, 5.873, 9.784], [0.345, 6.492, 11.059], [10.055, 2.446, 9.096], [4.059, 4.326, 6.146], [10.076, 6.903, 7.938], [2.868, 7.263, 12.599], [7.477, 1.208, 12.383], [9.13, 8.247, 6.06], [6.52, 6.773, 7.901], [8.006, 0.011, 5.992], [3.1, 10.483, 11.929], [5.602, 4.932, 6.081], [1.937, 6.441, 5.839], [1.058, 7.388, 9.887], [5.473, 0.71, 6.729], [4.754, 6.301, 10.455], [7.048, 4.171, 8.133], [7.225, 6.646, 12.263], [9.766, 10.467, 7.845], [9.04, 0.42, 10.383], [5.469, 7.708, 9.956], [3.638, 0.578, 10.497], [3.845, 1.803, 9.432], [3.168, 3.175, 9.949], [9.753, 7.438, 11.784], [3.003, 5.303, 5.3], [2.064, 6.485, 7.464], [8.59, 0.112, 11.944], [9.6, 5.643, 14.17], [1.242, 4.331, 8.985], [2.996, 8.857, 12.056], [3.913, 1.186, 6.573], [8.183, 7.668, 11.492], [6.344, 3.654, 9.511], [5.426, 2.743, 12.433], [1.592, 6.389, 12.098], [9.46, 9.825, 6.355], [5.65, 4.979, 10.191], [7.665, 1.368, 8.186], [1.809, 9.397, 6.096], [8.078, 7.701, 9.861], [6.841, 5.403, 7.078], [6.835, 9.361, 8.105], [7.721, 9.187, 11.927], [0.247, 3.624, 10.073], [6.793, 7.977, 8.96], [0.389, 10.054, 5.571], [3.007, 0.001, 5.863], [4.436, 2.037, 13.502], [3.948, 2.685, 5.854], [2.835, 4.512, 9.06], [1.074, 7.456, 8.299], [0.328, 6.162, 5.534], [9.141, 1.09, 8.861], [9.542, 6.713, 6.412], [2.958, 2.795, 13.276], [3.537, 4.511, 7.627], [5.364, 2.364, 9.202], [4.292, 6.642, 12.002], [10.13, 5.067, 10.658], [3.166, 1.264, 8.018], [1.465, 8.93, 7.659], [0.827, 2.954, 11.449], [4.235, 0.445, 13.041], [2.218, 7.992, 5.334], [9.641, 10.445, 13.134], [7.053, 2.763, 12.198], [8.254, 5.712, 6.298], [1.724, 0.699, 12.342], [6.946, 0.243, 7.235], [1.426, 2.246, 12.806], [9.85, 8.956, 23.262], [2.846, 2.459, 21.693], [8.095, 4.863, 23.689], [8.098, 1.049, 22.174], [9.844, 2.461, 21.69], [4.597, 1.049, 22.177], [6.852, 8.448, 16.393], [2.73, 6.654, 17.95], [2.846, 7.707, 21.677], [1.098, 10.101, 23.694], [8.379, 9.063, 19.429], [8.101, 10.105, 23.695], [9.848, 5.18, 21.874], [6.348, 8.958, 23.266], [6.346, 10.434, 21.885], [1.1, 6.295, 22.157], [8.129, 4.868, 16.155], [9.914, 3.972, 17.933], [4.594, 10.105, 23.7], [0.805, 9.007, 19.364], [9.853, 7.707, 21.674], [2.848, 3.712, 23.275], [6.347, 3.716, 23.27], [8.096, 2.419, 23.646], [2.915, 2.637, 19.521], [9.846, 3.714, 23.272], [9.849, 10.434, 21.878], [8.631, 2.278, 15.607], [7.595, 5.623, 14.101], [8.184, 5.194, 18.147], [4.599, 2.417, 23.65], [6.198, 9.483, 18.294], [6.566, 7.97, 19.559], [1.098, 1.048, 22.172], [9.912, 2.641, 19.545], [1.094, 6.499, 19.997], [1.098, 7.659, 23.633], [9.862, 7.689, 19.584], [1.098, 4.857, 23.69], [1.198, 5.131, 18.136], [9.871, 6.588, 17.907], [5.824, 4.875, 14.929], [6.348, 5.181, 21.869], [8.101, 7.665, 23.628], [6.343, 2.46, 21.69], [2.85, 5.178, 21.876], [2.665, 7.945, 19.461], [8.098, 6.298, 22.155], [6.717, 6.91, 17.835], [4.599, 4.862, 23.691], [8.07, 6.519, 20.001], [2.848, 8.956, 23.265], [1.139, 1.26, 20.041], [7.949, 0.278, 18.283], [1.094, 2.414, 23.647], [8.246, 9.897, 16.436], [4.653, 7.05, 19.87], [9.822, 1.112, 18.169], [6.35, 7.71, 21.676], [4.626, 1.384, 19.968], [3.013, 4.103, 17.874], [3.009, 9.486, 18.339], [6.58, 1.724, 17.76], [8.11, 3.789, 19.658], [4.601, 7.664, 23.628], [7.984, 1.301, 20.066], [6.246, 2.763, 19.582], [2.848, 10.432, 21.881], [7.412, 7.535, 14.773], [4.581, 3.924, 19.974], [4.598, 6.296, 22.155], [1.234, 0.115, 18.107], [5.638, 8.596, 13.305], [4.514, 0.419, 17.068], [3.396, 4.731, 15.147], [5.333, 9.208, 15.565], [4.902, 2.149, 15.043], [2.523, 1.582, 17.834], [7.755, 3.755, 13.205], [4.542, 5.407, 18.479], [2.884, 7.142, 14.18], [9.727, 0.592, 15.115], [0.503, 2.386, 14.114], [6.227, 4.265, 17.962], [1.162, 3.777, 19.701], [0.502, 7.305, 15.256], [0.663, 10.067, 16.236], [1.115, 5.033, 16.087], [9.962, 3.923, 15.336], [6.692, 3.188, 15.956]]}, "structure_after_r2SCAN": {"cell_angstrom": [10.5, 10.5, 29.0], "elements": "O O Si O Si O Si O O O O Si O Si O O Si O O O O O O Si O O O O Si O O O Si Si Si O O Si O O Si O Si O O Si Si O O Si O Si Si O Si Si O O O O O O O O O O O Si O O Si Si Hf O O Hf O Hf Hf O O O O O O Hf O Hf O O O O O Hf Hf O Hf Hf O O Hf Hf O O Hf Hf Hf O O Hf O Hf O O O O O O Hf Hf O O O Hf O Hf O O O O O O O O O O O O Hf O O O Hf Hf Sr Sr Sr O O O O In O In O O O Sr O O In In", "tags": "111000110001001010101111110011110111101001001100010100001011100110110101222222112212222211212222122111211211212111222212121211211121111121121121111111111111111111", "positions_angstrom": [[7.468, 3.148, 10.563], [3.36, 5.88, 9.761], [0.359, 6.499, 11.056], [10.055, 2.446, 9.096], [4.059, 4.326, 6.146], [10.076, 6.903, 7.938], [2.894, 7.319, 12.525], [7.541, 1.23, 12.357], [9.13, 8.247, 6.06], [6.52, 6.773, 7.901], [8.006, 0.011, 5.992], [3.13, 10.498, 11.843], [5.602, 4.932, 6.081], [1.937, 6.441, 5.839], [1.086, 7.381, 9.88], [5.473, 0.71, 6.729], [4.78, 6.286, 10.442], [7.048, 4.171, 8.133], [7.228, 6.687, 12.074], [9.766, 10.467, 7.845], [9.075, 0.416, 10.352], [5.486, 7.706, 9.96], [3.71, 0.574, 10.433], [3.866, 1.823, 9.406], [3.18, 3.183, 9.938], [9.791, 7.509, 11.73], [3.003, 5.303, 5.3], [2.064, 6.485, 7.464], [8.636, 0.128, 11.902], [9.69, 5.67, 13.817], [1.25, 4.341, 8.945], [3.032, 8.874, 11.898], [3.913, 1.186, 6.573], [8.231, 7.726, 11.401], [6.361, 3.649, 9.499], [5.455, 2.708, 12.201], [1.618, 6.404, 12.085], [9.46, 9.825, 6.355], [5.669, 4.963, 10.193], [7.665, 1.368, 8.186], [1.809, 9.397, 6.096], [8.135, 7.751, 9.778], [6.841, 5.403, 7.078], [6.835, 9.361, 8.105], [7.751, 9.228, 11.848], [0.237, 3.652, 10.023], [6.793, 7.977, 8.96], [0.389, 10.054, 5.571], [3.007, 0.001, 5.863], [4.49, 2.073, 13.33], [3.948, 2.685, 5.854], [2.839, 4.517, 9.056], [1.074, 7.456, 8.299], [0.328, 6.162, 5.534], [9.141, 1.09, 8.861], [9.542, 6.713, 6.412], [3.028, 2.833, 13.096], [3.537, 4.511, 7.627], [5.379, 2.376, 9.166], [4.305, 6.626, 11.978], [10.131, 5.096, 10.615], [3.166, 1.264, 8.018], [1.465, 8.93, 7.659], [0.848, 2.996, 11.378], [4.25, 0.464, 12.963], [2.218, 7.992, 5.334], [9.727, 10.46, 13.038], [7.09, 2.764, 12.112], [8.254, 5.712, 6.298], [1.756, 0.726, 12.225], [6.946, 0.243, 7.235], [1.503, 2.28, 12.682], [10.058, 9.262, 22.893], [3.054, 2.765, 21.324], [8.303, 5.169, 23.32], [8.306, 1.355, 21.805], [10.052, 2.767, 21.321], [4.805, 1.355, 21.808], [7.055, 8.658, 16.087], [2.935, 6.92, 17.6], [3.054, 8.012, 21.308], [1.306, 10.407, 23.325], [8.579, 9.338, 19.086], [8.309, 10.411, 23.326], [10.056, 5.485, 21.505], [6.556, 9.264, 22.897], [6.554, 10.739, 21.516], [1.307, 6.6, 21.788], [8.276, 5.075, 15.873], [10.103, 4.224, 17.588], [4.802, 10.41, 23.33], [1.023, 9.282, 19.048], [10.061, 8.013, 21.305], [3.056, 4.018, 22.906], [6.555, 4.021, 22.901], [8.303, 2.725, 23.277], [3.117, 2.923, 19.148], [10.054, 4.019, 22.903], [10.057, 10.739, 21.509], [8.77, 2.44, 15.428], [7.691, 5.739, 13.902], [8.372, 5.45, 17.846], [4.807, 2.723, 23.281], [6.412, 9.733, 17.953], [6.766, 8.233, 19.219], [1.306, 1.354, 21.803], [10.118, 2.897, 19.186], [1.28, 6.771, 19.624], [1.305, 7.964, 23.264], [10.069, 7.981, 19.216], [1.306, 5.163, 23.321], [1.393, 5.414, 17.8], [10.045, 6.871, 17.532], [5.904, 5.082, 14.764], [6.556, 5.486, 21.5], [8.308, 7.97, 23.259], [6.551, 2.766, 21.321], [3.057, 5.483, 21.507], [2.869, 8.196, 19.117], [8.306, 6.604, 21.786], [6.876, 7.136, 17.509], [4.807, 5.167, 23.322], [8.283, 6.802, 19.638], [3.055, 9.261, 22.896], [1.346, 1.554, 19.675], [8.15, 0.54, 17.947], [1.301, 2.72, 23.278], [8.463, 10.078, 16.136], [4.858, 7.304, 19.529], [10.034, 1.356, 17.818], [6.558, 8.016, 21.307], [4.827, 1.674, 19.602], [3.207, 4.385, 17.501], [3.234, 9.754, 18.053], [6.746, 1.963, 17.433], [8.32, 4.059, 19.335], [4.809, 7.97, 23.259], [8.197, 1.58, 19.697], [6.431, 3.045, 19.237], [3.055, 10.738, 21.512], [7.63, 7.683, 14.508], [4.764, 4.217, 19.599], [4.806, 6.602, 21.786], [1.458, 0.367, 17.791], [5.651, 8.639, 13.104], [4.71, 0.613, 16.774], [3.479, 4.853, 14.909], [5.505, 9.359, 15.287], [5.03, 2.291, 14.82], [2.734, 1.844, 17.467], [7.7, 3.776, 13.152], [4.757, 5.695, 18.086], [2.936, 7.314, 14.097], [9.904, 0.766, 14.95], [0.622, 2.447, 14.007], [6.438, 4.516, 17.661], [1.363, 4.06, 19.337], [0.466, 7.502, 14.959], [0.882, 10.222, 15.974], [1.236, 5.276, 15.77], [10.102, 4.077, 15.132], [6.836, 3.363, 15.674]]}, "run_times": ["melt and quench of 2 cells with the learned potential PET-MAD, 64 runs (162 atoms): 3,182 to 5,678 s each on 4 vCPUs (AMD EPYC, Intel Xeon).", "r²SCAN relaxation, 128 runs (162 atoms): 132 to 921 s each on 16 vCPUs (AMD EPYC, Intel Xeon).", "HSE06 single point, 4 runs (162 atoms): 503 to 770 s each on 16 vCPUs (AMD EPYC)."]}